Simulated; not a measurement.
{"formula": "ZnInGaO4", "space_group": "R3m", "property": "point defect", "of": {"defect": "Cr on Ga's site"}, "method": {"name": "HSE06 supercell at one k-point, with the atoms relaxed from where r²SCAN left them after a search in PBEsol, and corrected for its size", "program": "VASP 6.6.1, with our DFT code for the band gap and the permittivities, and pydefect 0.10.1 for the correction", "known_error": "Twelve levels of V to Ni in five semiconductors, none an oxide or halide, lay 0.2 eV too near the valence band on average and up to 0.75; those tests had no relaxation in the hybrid. This method failed a later check on 3d metals on a host atom's site, though it would have passed without the cases in Ge. It missed 10 of 29 measured levels, and we allowed at most a fifth. With each missed one put at a band edge, it was off by 22% of the gap on average, and a guess of mid-gap by 22%. That leaves out 16 more, which it hadn't settled or hadn't been run for. Of the 14 in hosts other than Ge it missed 1, and was off by 9%, against that guess's 22%."}, "notes": ["Charges from +3 to −1 were calculated, in a supercell of 63 atoms whose images lie 9.9 Å apart. There, at one mean-value k-point, away from Γ, VASP relaxed 38 defect structures with PBEsol, and then, with r²SCAN, the best at each charge that the defect held. A relaxation stops, often at its first step in the second functional, once it is predicted to gain under 4 meV more in the first or 8 meV in the second, and that gain is counted. One that runs out of steps may have up to 50 meV left. The size correction (after Kumagai and Oba) uses a static permittivity of 9.4 to 13.0 by axis.", "Only the nearest neighbours are listed, so longer bonds may be left out.", "The remaining notes are on the crystal's structure and ground state.", "The gap of an oxide of Zn, Cd, In or tetravalent Sn in r²SCAN is often half the real one."], "caution": "Some of these results are doubtful; see the notes after them.", "structure": {"cell": {"a": 3.311, "c": 25.764}, "sites": [["Zn", "3a", 0, 0, 0], ["In", "3a", 0, 0, 0.2157], ["Ga", "3a", 0, 0, 0.4316], ["O", "3a", 0, 0, 0.0977], ["O", "3a", 0, 0, 0.3553], ["O", "3a", 0, 0, 0.5074], ["O", "3a", 0, 0, 0.9235]], "relaxed_in": "r²SCAN", "starting_structure": "a calculated one from the Materials Project"}, "values": {"host_band_gap_eV": 3.03, "stable_charges": [2, 1, 0], "transition_levels": [{"charges": "+2/+1", "above_valence_band_eV": 0.23, "below_conduction_band_eV": 2.8}, {"charges": "+1/0", "above_valence_band_eV": 1.58, "below_conduction_band_eV": 1.45}], "capture_of_a_carrier": {"charge_before": 0, "captures": "hole", "zero_phonon_line_eV": 1.58, "relaxation_energy_eV": 1.19, "mean_phonon_energy_meV": 71, "huang_rhys_factor": 16.7, "classical_barrier_to_nonradiative_capture_eV": 0.03, "emission_peak_if_radiative_eV": null, "emission_width_at_300_K_eV": null}}, "ground_state": {"method": "r²SCAN", "program": "our DFT code", "energy_above_hull_meV_per_atom": 22, "magnetic_order": "none"}, "notes_on_the_results": {"notes": ["VASP then relaxed the perfect cell and five of the defect's structures in HSE06, on the same lattice. The perfect cell's atoms moved by up to 0.02 Å, which gained 0.02 eV, and the defect's structures were given the same moves beforehand. The valence-band top is the perfect cell's highest level, moved by r²SCAN's step from its k-point to the true top. The gap of 3.03 eV is HSE06's by our DFT code on r²SCAN's structure, plus the 0.02 eV by which relaxing widened it at the cell's k-point.", "With r²SCAN, VASP also ran the states that are stable or nearly so in a larger supercell, of 175 atoms whose images lie 12.8 Å apart, but not every run there finished and came to rest. So they all keep the first cell's energies.", "As the Fermi level rises through the gap, the defect's charge goes from +2 to +1, then 0. (+2/+1) lies 0.23 eV above the valence-band top and 2.80 eV below the conduction-band bottom. (+1/0) lies 1.58 eV above the valence-band top and 1.45 eV below the conduction-band bottom. No negative state was found to be stable in the gap (though the crossing (0/−1) lies only 0.41 eV inside the conduction band).", "Counting from the valence-band top, the study from r²SCAN's energies, in HSE06's gap of 3.01 eV on r²SCAN's structure, has (+3/+2) at 0.26 eV; (+2/+1) at 0.82 eV; (+1/0) at 1.96 eV.", "At a charge of +2, with one unpaired electron and 87% of the atoms' spin on one Cr, it has 5 O at 1.68 to 1.91 Å, where Ga had 5 O at 1.91 to 1.97 Å. At a charge of +1, with two unpaired electrons and 96% of the atoms' spin on one Cr, it has 5 O at 1.79 to 1.96 Å, where Ga had 5 O at 1.91 to 1.97 Å. At a charge of 0, with three unpaired electrons and 96% of the atoms' spin on one Cr, it has 5 O at 1.92 to 1.96 Å, where Ga had 5 O at 1.91 to 1.97 Å.", "The defect's own relaxation in HSE06 gained 0.12 eV at +3, 0.07 eV at +2, 0.01 eV at +1, 0.01 eV at 0 and 0.09 eV at −1.", "At a charge of 0 the defect can capture a hole from the valence-band top, which frees 1.58 eV. The atoms then move, by 1.7 amu^½ Å in mass-weighted distance, and give 1.19 eV to phonons, so the emission peaks at 0.39 eV. Of that relaxation, 0.32 eV is the correction for the cell's size, mostly for the ions' polarisation beyond it. The motion and its forces are only those within the cell. By the forces that set off that motion, the phonons' mean energy is 71 meV, and so the Huang–Rhys factor is 17. That makes the band 0.68 eV wide at half its height in the cold, and 0.73 eV at 300 K. The two states' parabolas cross 0.03 eV up, which is the classical barrier to capture without light. Any error in HSE06's gap passes into these energies. Stiff modes rule the phonons' mean energy, so the Huang–Rhys factor is a lower bound. This isn't the light of a transition within Cr's own d or f shells, which wasn't calculated. By these energies so much of what the capture frees goes to phonons that it would hardly give light, so its peak and width are only for information. In our one test, HSE06 put the emission of C in GaN 0.6 eV too low.", "At a charge of +1 and −1 at least one starting structure didn't settle, or rearranged the whole cell, and is left out. Where Cr has a partly filled d or f shell, its levels are less sure, since its starting structures and spins come from semilocal functionals, and a hybrid too can misplace such a shell. That near the valence-band top, and at so high a charge, (+2/+1) may not lie in the gap at all, given the error of the correction for the cell's size.", "HSE06 often makes so wide a gap too narrow, by a few tenths of an eV or, in the widest, by over 2 eV, so levels may lie further from one edge or both than is given, and one just inside the true gap may be missed.", "The functionals r²SCAN, HSE06 and DD-RSH-CAM agree that this defect can turn positive (a donor level), but not on its charges: in r²SCAN it is stable at a charge of +3, +2, +1 and 0; in HSE06 and DD-RSH-CAM at +2, +1 and 0. A level counts here however deep it is, and needn't dope the crystal. Of the levels that can be compared, (+1/0) differs most: r²SCAN, HSE06 and DD-RSH-CAM put it 65%, 52% and 38% of the way up their gaps, and differ by 27% of the gap. These results aren't independent: each hybrid starts from r²SCAN's structures and spins and tries no other charge, and r²SCAN takes HSE06's band edges.", "Across a series of dopants on Ga's site in this crystal, r²SCAN and HSE06 agree on the trend of the levels that both give as values. Among 9 dopants, 36 pairs of those levels have the same charges and lie at least 5% of the gap apart in some functional, and both put 36 of these pairs in the same order. That leaves out any level that one of them doesn't settle, on which they may agree less. On whether a dopant can turn positive, negative, both or neither anywhere in the gap, they agree for 14 of the 14 whose stable charges both give. DD-RSH-CAM has too few of those levels to be compared."]}, "run_times": {"this_property": ["Our DFT code, r²SCAN single point (7 atoms, 121 k-points): 4 s on 4 vCPUs (AMD EPYC).", "Our DFT code, HSE06 single point with band energies (7 atoms, 121 k-points, bands at 3 k-points): 31 s on 16 vCPUs (AMD EPYC).", "Our DFT code, r²SCAN single point with band energies (7 atoms, 432 k-points, bands at 4 k-points): 5 s on 4 vCPUs (AMD EPYC).", "Our DFT code, r²SCAN DFPT Γ-point phonons, permittivity and Born charges with their ground state (7 atoms, 256 k-points, further k-points of its own for the field's response): 15 s on 16 vCPUs (AMD EPYC).", "pydefect, finite-size charge corrections, 34 runs: 1 to 3 s each on 4 vCPUs, summing to 77 s.", "Its runs, timed or not, include those on the perfect crystal, and the semilocal search for the defect's structures."]}}